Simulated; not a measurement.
{"formula": "Zr3Cu2Ga4", "space_group": "C2/m", "property": "optical response and colour of a metal", "method": {"name": "r²SCAN", "program": "dft", "known_error": "In our tests on 21 metals, its reflectance near 633 nm missed the measured one by 4 percentage points in the median, but by 19 to 28 in copper, TiN and AuAl₂, and in an earlier test by 38 in VN."}, "notes": ["The spectrum is that of independent particles, without local fields or spin–orbit coupling. The free electrons' damping isn't calculated, but taken as 0.1 eV. The transitions between bands are smeared by 0.1 eV, and their lifetimes, which would smooth peaks and dips, are left out.", "A reflectance is a flat surface's at normal incidence, and the colour is that of its mirror reflection in daylight. They and ε are means over polarisations. The film is free-standing and has that mean ε, and the sunlight is AM1.5G. The sphere is far smaller than the wavelength, and a value for a range is a mean over photon energy. The dip is the lowest clear local minimum from 390 to 750 nm, and its place is only rough.", "r²SCAN puts the filled d bands of Cu too high, so any transitions from them begin too low, in a true metal by some tenths of an eV.", "The lowest plasmon is taken as the first energy at which ε₁ rises through zero with an ε₂ under 2, or under 5 if that zero is sharp. The strongest peak of energy loss can lie far higher. Over 8 eV ε₁ often grazes zero, so the plasmon can be many eV wide, and another zero could have counted. Its energy hasn't been tested against measurement."], "structure": {"cell": {"a": 9.836, "b": 4.181, "c": 7.958, "beta": 112.47}, "sites": [["Zr", "2a", 0, 0, 0], ["Zr", "4i", 0.3509, 0, 0.3225], ["Cu", "4i", 0.3504, 0, 0.6821], ["Ga", "4i", 0.0775, 0, 0.4003], ["Ga", "4i", 0.2858, 0, 0.9403]], "relaxed_in": "r²SCAN", "starting_structure": "a calculated one from the Alexandria database"}, "values": {"unscreened_plasma_energy_of_free_electrons_eV": 3.21, "least_unscreened_plasma_energy_over_polarisations_eV": 2.88, "polarisation_of_plasmon_and_onset": "in the direction in which the crystal conducts best", "lowest_plasmon_eV": 15.83, "interband_onset_eV": null, "reflectance_percent": {"450 nm": 42, "550 nm": 47, "633 nm": 47, "650 nm": 48}, "permittivity_at_633_nm": {"ε1": 4.9, "ε2": 16}, "dip_in_reflectance": {"wavelength_nm": 410, "reflectance_percent": 42}, "interband_ε2": {"0.5 eV": 46, "0.75 eV": 33, "1 eV": 28, "1.25 eV": 24, "1.5 eV": 20, "2 eV": 16, "3 eV": 13, "5 eV": 13}, "colour_CIELAB": {"L*": 74, "a*": -1, "b*": 4, "C*": 4}, "sunlight_absorbed_by_an_opaque_piece_percent": 49, "daylight_through_a_10_nm_film_percent": 28, "width_of_hyperbolic_range_eV": 0.0, "absorption_of_a_small_sphere_in_water_um2_per_um3": {"400 to 700 nm": 13, "700 to 1350 nm": 6.0}, "mean_interband_ε2_from_800_to_2500_nm": 29}, "ground_state": {"method": "r²SCAN", "program": "dft", "energy_above_hull_meV_per_atom": 3, "magnetic_order": "none"}, "notes_on_the_results": {"notes": ["The free electrons' plasma energy is 3.21 eV (3.5 at 46° from a, 3.2 at 23° from c and 2.9 along b). The plasmon is given for light polarised in the direction in which the crystal conducts best. That polarisation's ε₁ first rises through zero at 1.23 eV, but with an ε₂ of 27 that is too damped to count as a plasmon. The lowest zero that is sharp, or has little loss, is the plasmon at 15.83 eV.", "For light polarised in the direction in which the crystal conducts best, the ε₂ of the transitions between bands is already over 1 at 0.3 eV, the lowest energy that is looked at, so no onset is given. A clear window, in which it stays under 1 just above the plasmon, is looked for only where the plasmon lies under 5 eV.", "At 633 nm, by axis, ε is −1.5 + 19i at 39° from a, 6.3 + 17i at 17° from c and 9.8 + 14i along b. Depending on the polarisation, the reflectance runs from 42 to 54%, a contrast of 12 points.", "The absorption of a small sphere of it in water has no strong, clear peak between 0.5 and 5 eV, but rises to 43 μm² per μm³ by 5 eV. The sphere's plasmon needs ε₁ near −3.5 and a small ε₂.", "From 0.62 eV to 1.23 eV, ε₁ is negative for one polarisation and positive for another, and that is the widest of several such stretches. But to count as hyperbolic it has to be larger in size than ε₂ in both, and no such range is 0.05 eV wide. Within that stretch it comes nearest at 0.84 eV, where ε is −3.2 + 24i along b and 4.1 + 33i at 25° from c."]}, "run_times": {"this_property": ["r²SCAN single point with independent-particle optics (9 atoms, 480 k-points, 240-point k-mesh for the optics, 125 bands, k·p interpolation between the k-points): 46 s on 16 vCPUs (AMD EPYC)."]}}